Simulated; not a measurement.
{"formula": "Zr6Co2Ag", "space_group": "Immm", "property": "Bader charges", "method": {"name": "r²SCAN, with Bader's analysis of the density", "program": "our DFT code", "known_error": "In our tests on over 100 crystals, our DFT code's and VASP's mean charges of an element differed by 0.01 e in the median, and by about 0.3 e at most, in perchlorates, where our DFT code's match a calculation with all the electrons."}, "notes": ["Sites are numbered by element in the order of the structure's list, and are given only where an element's atoms differ by 0.05 e or more.", "A Bader charge is not an oxidation state: in a salt it's usually smaller, and in an alloy it also counts how the atoms share the space.", "Our own script averages the atoms' charges, and gives any maximum of the density on a bond between two like atoms of a non-metal or metalloid to those atoms.", "Electrons between the atoms, as in an electride, count as an atom's unless the density has a maximum there.", "The remaining notes are on the crystal's structure and ground state.", "r²SCAN puts the magnetic metals Cr, Fe and Co too low in energy beside many of their compounds, so one that has been made can seem unstable, most of all where that element is among its competing phases."], "values": {"mean_charges_e": {"Zr": 0.95, "Co": -1.98, "Ag": -1.73}, "charges_of_unlike_sites_e": {"Zr1": 0.76, "Zr2": 0.94, "Zr3": 1.14, "Co1": -1.88, "Co2": -2.08, "Ag1": -1.93, "Ag2": -1.52}, "mean_basin_volumes_Å3": {"Zr": 18.4, "Co": 20.3, "Ag": 26.7}}, "structure": {"cell": {"a": 8.288, "b": 8.714, "c": 9.835}, "sites": [["Zr", "8l", 0, 0.2982, 0.2284], ["Zr", "8m", 0.1932, 0, 0.1736], ["Zr", "8n", 0.3026, 0.3128, 0], ["Co", "4g", 0, 0.1567, 0], ["Co", "4i", 0, 0, 0.3725], ["Ag", "2b", 0, 0.5, 0.5], ["Ag", "2d", 0.5, 0, 0.5]], "relaxed_in": "r²SCAN", "starting_structure": "a calculated one from the Alexandria database"}, "ground_state": {"method": "r²SCAN", "program": "our DFT code", "energy_above_hull_meV_per_atom": 80, "magnetic_order": "none"}, "run_times": {"this_property": ["Our DFT code, r²SCAN single point with Bader charges (18 atoms, 256 k-points): 39 s on 16 vCPUs (Intel Xeon)."]}}